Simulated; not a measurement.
{"formula": "Bi2CuF12", "space_group": "P-1", "property": "electric field gradients and quadrupole couplings", "method": {"name": "r²SCAN+U+rVV10 (U = 3 eV on Cu)", "program": "dft", "known_error": "In our tests on 74 crystals, none a known magnet or with a U, 83 quadrupole couplings lay typically 10% from the measured ones, but small ones can be far off, and in four salts with nearly degenerate d orbitals Fe's Mössbauer splittings were mostly 1.6 to 3 times too large."}, "notes": ["The gradients are for atoms at rest. Vzz is the tensor's principal value of largest size. A coupling is the size of eQVzz/h, for the isotope's tabulated quadrupole moment Q (Stone, IAEA, INDC(NDS)-0833, 2021, and for Bi arXiv:2503.19488). A site's number counts its element's sites in the structure's order. The gradients are calculated with harder PAW data than usual, which can change the gradients at elements other than Bi by about a tenth.", "Spin–orbit coupling is left out, which can move the gradients at and beside Bi. In our tests it moved some heavy elements' by next to nothing, and Bi's in Bi₂Se₃ by over half.", "The gradients are those of the magnetic state, whose order, uneven filling of the orbitals or slight distortion can give a site a gradient or an asymmetry that the structure's symmetry forbids. Where it makes a site's atoms differ, the largest is given. An NQR line leaves out the hyperfine field of that order, which would split it.", "The remaining notes are on the crystal's structure and ground state.", "In our tests on five chlorides and bromides, the gap in r²SCAN with a U was up to 1.5 eV too narrow. We have tested no fluoride, whose gap may be several eV too narrow.", "r²SCAN+U+rVV10 can choose the wrong magnetic order, or give one to a crystal that really has none.", "Where Cu is beyond divalent, the gap and the moments can be false: r²SCAN with a U gave both to LaCuO₃, whose films are paramagnetic metals (Wang et al., arXiv:2504.07369, 2025)."], "caution": "Some of these results are doubtful; see the notes after them.", "structure": {"cell": {"a": 4.961, "b": 5.4, "c": 8.631, "alpha": 74.76, "beta": 89.17, "gamma": 63.81}, "sites": [["Bi", "2i", 0.22, 0.5183, 0.7249], ["Cu", "1a", 0, 0, 0], ["F", "2i", 0.1911, 0.243, 0.9422], ["F", "2i", 0.1843, 0.2489, 0.6201], ["F", "2i", 0.2182, 0.2468, 0.2815], ["F", "2i", 0.266, 0.7427, 0.875], ["F", "2i", 0.3024, 0.7584, 0.5354], ["F", "2i", 0.3323, 0.735, 0.2042]], "relaxed_in": "r²SCAN+U+rVV10 (U = 3 eV on Cu)", "starting_structure": "a guess, made by putting other elements into another crystal's structure, and relaxing or resizing it with learned potentials"}, "values": {"sites": {"Bi": {"Vzz_1e21_V_per_m2": 13.2, "asymmetry": 0.59, "Vzz_axis": "at 45° to its shortest bond (to F)", "isotope": "209Bi", "quadrupole_coupling_size_MHz": 135, "highest_NQR_line_MHz": 21.9}, "Cu": {"Vzz_1e21_V_per_m2": 25.9, "asymmetry": 0.82, "isotope": "63Cu", "quadrupole_coupling_size_MHz": 138, "highest_NQR_line_MHz": 76.1}, "F1": {"Vzz_1e21_V_per_m2": 15.4, "asymmetry": 0.38}, "F2": {"Vzz_1e21_V_per_m2": 20.6, "asymmetry": 0.04}, "F3": {"Vzz_1e21_V_per_m2": 21.4, "asymmetry": 0.02}, "F4": {"Vzz_1e21_V_per_m2": 16.8, "asymmetry": 0.24}, "F5": {"Vzz_1e21_V_per_m2": 21.6, "asymmetry": 0.04}, "F6": {"Vzz_1e21_V_per_m2": 18.9, "asymmetry": 0.11}}}, "ground_state": {"method": "r²SCAN+U+rVV10", "program": "dft", "energy_above_hull_meV_per_atom": 0, "magnetic_order": "antiferromagnetic"}, "notes_on_the_results": {"notes": ["By Löwdin's projections, Bi's p orbital along the axis of Vzz holds 0.45 electrons, and the two across it 0.45 each on average. These counts move charge from anions to cations, so they compare only between sites with like neighbours, and to about 0.03 electron. In our tests an imbalance of under 0.2 electron followed the gradient poorly.", "Where the asymmetry is near 1, Vzz's sign and axis say little.", "The remaining notes are on the crystal's structure and ground state.", "The electrons with a U may settle in several states, and this is the lowest that a search found in this cell."]}, "run_times": {"this_property": ["r²SCAN+U+rVV10 single point with electric field gradients (30 atoms, 128 k-points, spin-polarised, 800 eV cutoff): 2.3 min on 16 vCPUs (AMD EPYC).", "r²SCAN+U+rVV10 single point (30 atoms, 128 k-points, spin-polarised): 2.5 min on 16 vCPUs (AMD EPYC).", "Together these used 77 vCPU-minutes."]}}